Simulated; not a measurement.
{"formula": "CuSCN", "space_group": "R3m", "property": "point defect", "of": {"defect": "Cu vacancy"}, "method": {"name": "HSE06 supercell at one k-point, with the atoms held where r²SCAN left them after a search in PBEsol, and corrected for its size", "program": "VASP 6.6.1, with our DFT code for the band gap and the permittivities, and pydefect 0.10.1 for the correction", "known_error": "This sort of defect wasn't checked systematically, but donors' levels deeper than 0.1 eV were 0.3 eV from measured ones on average, and anion vacancies' 0.5 eV."}, "notes": ["Charges from +1 to −1 were calculated, in a supercell of 48 atoms whose images lie 9.6 Å apart. There, at one mean-value k-point, away from Γ, VASP relaxed four defect structures with PBEsol, and then, with r²SCAN, the best at each charge that the defect held. A relaxation stops, often at its first step in the second functional, once it is predicted to gain under 4 meV more in the first or 8 meV in the second, and that gain is counted. One that runs out of steps may have up to 50 meV left. The size correction (after Kumagai and Oba) uses a static permittivity of 4.8 to 6.4 by axis.", "The remaining notes are on the crystal's structure and ground state.", "r²SCAN puts Cu's and Ag's filled d levels too high, so such a compound's gap is typically 0.6 to 1.1 eV too narrow, and can close."], "caution": "Some of these results are doubtful; see the notes after them.", "structure": {"cell": {"a": 3.788, "c": 16.377}, "sites": [["Cu", "3a", 0, 0, 0], ["C", "3a", 0, 0, 0.1862], ["N", "3a", 0, 0, 0.115], ["S", "3a", 0, 0, 0.2876]], "relaxed_in": "r²SCAN", "starting_structure": "a calculated one from the Materials Project"}, "values": {"host_band_gap_eV": 3.42, "stable_charges": [0, -1], "further_charges_may_be_stable": true, "transition_levels": [{"charges": "0/-1", "above_valence_band_eV": null, "below_conduction_band_eV": null}]}, "ground_state": {"method": "r²SCAN", "program": "our DFT code", "energy_above_hull_meV_per_atom": 286, "magnetic_order": "none"}, "notes_on_the_results": {"notes": ["VASP then ran HSE06 on two of the defect's structures and on the perfect cell, with the atoms held. Those are the states that were stable in r²SCAN or might become so, and the hybrid hasn't tested any other charge. The valence-band top is the perfect cell's highest level, moved by r²SCAN's step from its k-point to the true top, and the gap of 3.4 eV is HSE06's by our DFT code.", "As the Fermi level rises through the gap, the defect's charge goes from 0 to −1. (0/−1) isn't settled: at a charge of 0, no state was found that holds its hole, but with a calculated band mass of 0.97 free-electron masses that would be bound too tightly for a hydrogen-like model. It isn't known whether the defect can turn positive.", "Counting from the valence-band top, the study from r²SCAN's energies, in the same gap, has (0/−1) not settled.", "At a charge of −1, its nearest N (at first 1.88 Å away) moves about 0.05 Å outwards.", "In HSE06 some of the charge is in a band at a charge of 0, so that state is left out.", "These further numbers aren't settled. A state at a charge of 0 isn't counted, since some of the charge is in a band. If it is counted, then by HSE06's own states, at 0 and −1, (0/−1) lies 0.19 eV above the valence-band top. The energy of so spread a hole depends on the cell. At its one k-point, the perfect crystal's highest filled level lies 0.34 eV below the valence-band top, and the hole gains up to 0.16 eV by exchange with itself.", "HSE06 often makes so wide a gap too narrow, by a few tenths of an eV or, in the widest, by over 2 eV, so levels may lie further from one edge or both than is given, and one just inside the true gap may be missed."]}, "run_times": {"this_property": ["Our DFT code, r²SCAN single point (4 atoms, 196 k-points): 5 s on 4 vCPUs (Intel Xeon Platinum 8259CL).", "Our DFT code, HSE06 single point with band energies (4 atoms, 196 k-points, bands at 1 k-point): 9 s on 16 vCPUs (AMD EPYC).", "Our DFT code, r²SCAN single point with band energies (4 atoms, 320 k-points, bands at 4 k-points): 3 s on 4 vCPUs (Intel Xeon 6975P-C).", "Our DFT code, r²SCAN DFPT Γ-point phonons, permittivity and Born charges with their ground state (4 atoms, 196 k-points, further k-points of its own for the field's response): 38 s on 4 vCPUs (Intel Xeon Platinum 8259CL).", "pydefect, finite-size charge corrections, 4 runs: 2 to 3 s each on 4 vCPUs, summing to 11 s.", "Its runs, timed or not, include those on the perfect crystal, and the semilocal search for the defect's structures."]}}